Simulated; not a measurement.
{"formula": "PdGeSe", "space_group": "Pca2_1", "property": "orbital make-up of the electronic states", "method": {"name": "r²SCAN, with Löwdin's projections of the states", "program": "our DFT code", "known_error": "In our tests on 61 crystals, our DFT code and VASP agreed within 0.05 eV on a centre and 1 point on a share nine times in ten, but another choice of orbitals often changes a share by 10 to 60% of itself, and typically moves a centre by 0.1 eV, or by 0.3 for an early metal's d and 0.7 for a metal's p."}, "notes": ["Our DFT code projects the states on free atoms' orbitals, made orthogonal by Löwdin's method, and our own script averages over energy, so counts and shares are approximate.", "A shell's centre is the mean energy of the middle 80% of its filled states, over all its element's atoms, and its marks are the means around their 10% and 90% points. Its count includes its share of the bonds, so a formally empty shell has one too.", "Energies are from the Fermi level, and states are counted down to −12 eV, or −17 for Ge 4s, Ge 4p and Se 4p. A shell may have gaps between its marks, so its centre is a mean and needn't be a level. Weight in a distant band can pull a mark far out, and the centre too.", "Densities of states are of both spins, and are converged to about 5%, except beside narrow peaks and in dips. Those at the Fermi level are averaged over about 0.1 eV, so beside a steep edge they take in its tail.", "The rest of the states lies in shells that aren't named, such as most elements' outer s, or in no orbital, as between the atoms. Most metals' empty p shells aren't projected on, so their neighbours' counts and shares take in part of that weight.", "These states are calculated without spin–orbit coupling, which would split Se 4p."], "caution": "The crystal's structure or ground state is in some doubt; see the notes after the results.", "structure": {"cell": {"a": 6.067, "b": 6.141, "c": 6.035}, "sites": [["Pd", "4a", 0.0099, 0.2407, 0], ["Ge", "4a", 0.1146, 0.1265, 0.3819], ["Se", "4a", 0.1183, 0.638, 0.1127]], "relaxed_in": "r²SCAN", "starting_structure": "a calculated one, made by putting other elements into a structure from the Materials Project or the Crystallography Open Database and relaxing it with the learned potential PET-OMat"}, "values": {"filled_shells": {"Pd 4d": {"electrons_per_atom": 9.0, "centre_eV": -3.61, "lower_mark_eV": -5.3, "upper_mark_eV": -2.2}, "Ge 4s": {"electrons_per_atom": 1.5, "centre_eV": -8.2, "lower_mark_eV": -10.5, "upper_mark_eV": -3.1}, "Ge 4p": {"electrons_per_atom": 2.4, "centre_eV": -3.25, "lower_mark_eV": null, "upper_mark_eV": -0.8}, "Se 4p": {"electrons_per_atom": 4.4, "centre_eV": -3.33, "lower_mark_eV": -6.3, "upper_mark_eV": -0.8}}, "states_at_the_fermi_level_per_eV_per_atom": 0.019, "mean_states_per_eV_per_atom_in_ranges_from_the_fermi_level": {"−1.5 to 0 eV": 0.47, "−0.3 to 0 eV": 0.096, "0 to 0.3 eV": 0.031, "0 to 1.5 eV": 0.26}, "shares_at_the_fermi_level_percent": {"Se 4p": 47, "Ge 4p": 31, "Pd 4d": 13, "Ge 4s": 3, "the rest": 5}, "states_at_the_fermi_level_per_eV_per_atom_of_its_element": {"Pd 4d": 0.008, "Ge 4s": 0.002, "Ge 4p": 0.018, "Se 4p": 0.027}}, "ground_state": {"method": "r²SCAN", "program": "our DFT code", "energy_above_hull_meV_per_atom": 5, "magnetic_order": "none"}, "notes_on_the_results": {"notes": ["Part of Ge 4p lies far down, among the s bands, which pull its lower mark down to −8.2 eV, so that isn't given as a value.", "Within 1.5 eV of the Fermi level the density of states, per eV and atom and averaged over about 0.1 eV, is highest (0.79) at −1.00 eV. It stays above half of that from −2.23 to −0.33 eV, which reaches beyond those 1.5 eV. Within 1.5 eV of the Fermi level it is lowest (0.010) at +0.05 eV.", "The remaining notes are on the crystal's structure and ground state.", "The crystal lies 5 meV per atom above another structure of this formula, one built by analogy in space group Pbca.", "The ground state's bands, in r²SCAN, touch or overlap only slightly, and that functional can close a real gap."]}, "run_times": {"this_property": ["Our DFT code, r²SCAN single point with density of states (12 atoms, 5×5×5 k-mesh, 11×11×11 k-mesh for the density of states): 93 s on 16 vCPUs (Intel Xeon)."]}}